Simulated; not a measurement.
{"formula": "Ta3Al2C", "space_group": "P4_132", "property": "dilute substitutional solute", "of": {"solute": "Si"}, "method": {"name": "r²SCAN supercell, relaxed in a fixed cell and corrected for its strain", "program": "dft", "known_error": "In pure non-magnetic metals, plain r²SCAN missed 22 measured heats of solution by 0.13 eV on average and up to 0.5, 32 changes of volume by 0.6 Å³ and up to 3.8, with transition metals' the worst, and 18 bindings with a vacancy by 0.07 eV and up to 0.2, and all three heats at saturation were 0.3 to 0.7 eV too high; no compound was checked."}, "notes": ["One atom of Si took the place of one of Al or C or Ta in a supercell of 48 atoms that repeats every 10.0 Å, and the atoms were relaxed in the fixed cell. Each of three unlike sites was calculated.", "The values leave out spin–orbit coupling."], "values": {"replaces": "Al", "heat_of_solution_from_its_element_eV": -0.01, "chemical_potential_of_the_replaced_atom_for_that_heat_from_its_element_eV": -0.42, "heat_of_solution_at_saturation_eV": 1.41, "change_of_volume_Å3_per_solute_atom": -2.7}, "structure": {"cell": {"a": 7.059}, "sites": [["Ta", "12d", 0.125, 0.2049, 0.4549], ["Al", "8c", 0.0704, 0.0704, 0.0704], ["C", "4a", 0.375, 0.375, 0.375]], "relaxed_in": "r²SCAN", "starting_structure": "a calculated one from the Materials Project"}, "ground_state": {"method": "r²SCAN", "program": "dft", "energy_above_hull_meV_per_atom": 0, "magnetic_order": "none"}, "notes_on_the_results": {"notes": ["Its heat of solution on Al is −0.01 eV, counted from Si (space group Fd-3m). That is for the growth of the host that favours the solute most, with a chemical potential, counted from the element at 0 K, of −0.42 eV for Al, in equilibrium with solid Ta₂Al from the Materials Project and solid Ta₂C from the Materials Project. The heat would be 1.29 eV on C and 2.84 eV on Ta, in the growth that favours each. So those differences needn't be site preferences. The Si prefers the site of Al to that of C by 1.31 eV where the host is grown poorest in Al, the site of Al to that of C by 1.29 eV where it is poorest in C, and the site of Al to that of C by 1.40 eV where it is poorest in Ta. At saturation the heat on Al is 1.41 eV, with chemical potentials, counted from the elements at 0 K, of −1.39 eV for Si and −0.39 eV for Al, in equilibrium with solid TaAl₃ from the Materials Project, solid Ta₂C from the Materials Project and solid Ta₅AlSi₂ (structure by analogy). That heat depends on how stable solid Ta₅AlSi₂ really is, for which only a predicted structure was used. The higher the heat at saturation, the less dissolves.", "With the Si on Al, relaxing moves the nearest atoms: 3 Al by under 0.01 Å; 9 Ta by 0.02 Å inwards. The Si ends 0.03 Å off the site, and as nearest neighbours has 3 Al at 2.61 Å and 9 Ta at 2.86 to 2.99 Å. By the cell's stress and the host's bulk modulus, each atom of Si would shrink the crystal by 2.7 Å³, or 19% of a mean atom's volume. This state has no moments, and no run started with one on the solute.", "On C the Si would change the volume by +16.2 Å³, and has 6 Ta at 2.40 Å. On Ta it would change the volume by −4.1 Å³, and has 2 C at 2.08 Å.", "No site between the atoms was calculated. Each cell was relaxed again after the Si had been pushed 0.3 Å off its place, so that no symmetry could hold it. That gained no more than 0.02 eV. A lower form may still have been missed. Zero-point motion and the entropy of vibrations are left out."]}, "run_times": {"this_property": ["Choice of a supercell: 2 s on 16 vCPUs (AMD EPYC).", "r²SCAN single point (24 atoms, 432 k-points): 13 s on 16 vCPUs (AMD EPYC).", "r²SCAN single point, 8 runs: from 11 s (24 atoms, 432 k-points) to 88 s (48 atoms, 6×6×6 k-mesh) on 16 vCPUs (AMD EPYC), summing to 5.0 min.", "r²SCAN relaxation in a fixed cell, 9 runs (48 atoms, 3×3×3 k-mesh): from 16 s (4 steps) to 47 s (6 steps) on 16 vCPUs (AMD EPYC), summing to 4.2 min.", "Together these used 2.5 vCPU-hours.", "Its runs, timed or not, include those on the perfect crystal, but not any shared ones behind its elements' energies and its competing phases."]}}